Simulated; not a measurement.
{"formula": "Y2Ni2Ga", "space_group": "C2/c", "property": "electric field gradients and quadrupole couplings", "method": {"name": "r²SCAN", "program": "our DFT code", "known_error": "In our tests on 74 crystals, 83 quadrupole couplings of various elements lay typically 10% from the measured ones, and within 25% four times in five, though small ones can be far off."}, "notes": ["The gradients are for atoms at rest. Vzz is the tensor's principal value of largest size. A coupling is the size of eQVzz/h, for the isotope's tabulated quadrupole moment Q (Stone, IAEA, INDC(NDS)-0833, 2021).", "The gradient at Ni is less sure than the known error says. In our repeats of gradients over 0.3 × 10²¹ V/m² that passed our other checks, our DFT code's and VASP's sizes differed by over a quarter at 17 of 48 sites of Ni and 12 of 44 of Ir, against 4% of all others."], "caution": "Some of these results are doubtful; see the notes after them.", "values": {"sites": {"Y": {"Vzz_1e21_V_per_m2": 5.67, "asymmetry": 0.49}, "Ni": {"Vzz_1e21_V_per_m2": 4.68, "asymmetry": 0.17, "isotope": "61Ni", "quadrupole_coupling_size_MHz": 18.3, "highest_NQR_line_MHz": 9.21}, "Ga": {"Vzz_1e21_V_per_m2": -2.99, "asymmetry": 0.43, "Vzz_axis": "at 15° to its shortest bond (to Ni)", "isotope": "69Ga", "quadrupole_coupling_size_MHz": 12.4, "highest_NQR_line_MHz": 6.36}}}, "structure": {"cell": {"a": 9.239, "b": 5.346, "c": 7.67, "beta": 104.16}, "sites": [["Y", "8f", 0.1487, 0.1493, 0.1485], ["Ni", "8f", 0.1355, 0.3611, 0.5011], ["Ga", "4e", 0, 0.6459, 0.25]], "relaxed_in": "r²SCAN", "starting_structure": "a calculated one from the Alexandria database"}, "ground_state": {"method": "r²SCAN", "program": "our DFT code", "energy_above_hull_meV_per_atom": 0, "magnetic_order": "none"}, "notes_on_the_results": {"notes": ["By Löwdin's projections, Ga's p orbital along the axis of Vzz holds 0.94 electrons, and the two across it 0.92 each on average. These counts move charge from anions to cations, so they compare only between sites with like neighbours, and to about 0.03 electron. In our tests an imbalance of under 0.2 electron followed the gradient poorly.", "At Y and Ni, a coarser mesh of k-points may change the gradient by up to a quarter, or by 0.04 × 10²¹ V/m² where it is small."]}, "run_times": {"this_property": ["Our DFT code, r²SCAN single point with electric field gradients, 2 runs (10 atoms): 33 s (1,008 k-points) and 47 s (2,250 k-points) on 16 vCPUs (AMD EPYC).", "Our DFT code, r²SCAN single point (10 atoms, 486 k-points): 28 s on 16 vCPUs (AMD EPYC).", "Together these used 29 vCPU-minutes."]}}